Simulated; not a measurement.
{"formula": "Zn2PN3", "space_group": "Cmc2_1", "property": "the band gap in LAK, TASK, mTASK or HLE17, semilocal stand-ins for a hybrid", "method": {"name": "a meta-GGA made for gaps, starting from the crystal as relaxed in r²SCAN", "program": "VASP 6.6.1", "settings": {"functional": "HLE17"}, "run_in": "HLE17", "in_general": "Each meta-GGA is self-consistent on the ground state's structure and magnetic order, without spin–orbit coupling. Against measured gaps, our mean signed errors for s–p semiconductors and for insulators over 4.5 eV were: TASK +0.1 and −0.5 eV, mTASK +0.4 and +0.5, LAK −0.2 and −2.4, HLE17 −0.3 and −1.7, and r²SCAN −0.6 and −2.5. All were low for oxides with empty d shells, and TASK averaged −0.7 in oxides and fluorides. VASP gives the levels, and our own scripts find the band edges. Any check in GPAW calls Libxc through a wrapper of our own for LAK and HLE17, and makes some of its PAW files afresh.", "caveats": ["HLE17's authors scaled its exchange and correlation empirically, partly to match semiconductors' measured band gaps, and this crystal may have been among those used."]}, "values": {"band_gap_in_HLE17_in_eV": 3.31, "excess_of_the_least_direct_gap_over_the_band_gap_in_HLE17_in_eV": 0.74}, "structure": {"cell": {"a": 9.329, "b": 5.448, "c": 4.931}, "sites": [["Zn", "8b", 0.165, 0.1593, 0], ["P", "4a", 0, 0.3401, 0.4871], ["N", "4a", 0, 0.3811, 0.8335], ["N", "8b", 0.1445, 0.1958, 0.4043]], "relaxed_in": "r²SCAN", "starting_structure": "a calculated one from the Materials Project"}, "notes_on_the_results": {"notes": ["Band gap in HLE17, by VASP, on the structure that r²SCAN gave: 3.31 eV, indirect, from a point near k = (1, 0.32, 0) to Γ. The least direct gap is 4.06 eV, at Γ. Here k is in the reciprocal axes of the conventional cell.", "Band gap in r²SCAN itself, by our DFT code in the ground state: 3.12 eV, indirect, from a point near k = (1, 0.32, 0) to Γ."]}, "run_times": {"this_calculation": ["VASP, HLE17 ground state and band-edge search (12 atoms, 72 k-points): 2.5 min on 16 vCPUs (Intel Xeon)."]}}